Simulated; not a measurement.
{"formula": "Sc6Ru5Ir", "space_group": "Immm", "property": "electric field gradients and quadrupole couplings", "method": {"name": "r²SCAN", "program": "dft", "known_error": "In our tests on 74 crystals, 83 quadrupole couplings of various elements lay typically 10% from the measured ones, and within 25% four times in five, though small ones can be far off."}, "notes": ["Spin–orbit coupling is left out, which can move the gradients at and beside Ir. In our tests it moved some heavy elements' by next to nothing, and Bi's in Bi₂Se₃ by over half."], "caution": "Some of these results are doubtful; see the notes after them.", "values": {"sites": null}, "structure": {"cell": {"a": 4.519, "b": 6.388, "c": 13.554}, "sites": [["Sc", "4g", 0, 0.2475, 0], ["Sc", "8l", 0, 0.2513, 0.3325], ["Ru", "2b", 0, 0.5, 0.5], ["Ru", "4i", 0, 0, 0.1671], ["Ru", "4j", 0.5, 0, 0.3343], ["Ir", "2c", 0.5, 0.5, 0]], "relaxed_in": "r²SCAN", "starting_structure": "a calculated one from the Alexandria database"}, "ground_state": {"method": "r²SCAN", "program": "dft", "energy_above_hull_meV_per_atom": 0, "magnetic_order": "none"}, "notes_on_the_results": {"notes": ["The gradients are for atoms at rest. Vzz is the tensor's principal value of largest size, in 10²¹ V/m², and η its asymmetry. C_Q is the size of eQVzz/h, for ¹⁹¹Ir, which has spin 3/2 and Q = +816 mb (Stone, IAEA, INDC(NDS)-0833, 2021). A site's number counts its element's sites in the structure's order. None is given as a value, since a gradient at Ir didn't settle.", "The gradient at Ir didn't settle, since its Vzz of about +0.80 changes by 0.25 on a coarser mesh of k-points.", "Vzz at other sites: Sc1 +0.41 (with η = 0.96, so of unsure sign), Sc2 −0.34, Ru1 +1.74, Ru2 +0.49, Ru3 −0.44.", "At another element's site that isn't called unsure, a coarser mesh of k-points may change the gradient by up to a quarter, or by 0.04 × 10²¹ V/m² where it is small."]}, "run_times": {"this_property": ["r²SCAN single point with electric field gradients, 2 runs (12 atoms, 800 eV cutoff): 24 s (480 k-points) and 40 s (960 k-points) on 16 vCPUs (AMD EPYC)."]}}